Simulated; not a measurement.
{"guest": "Ir", "face": "CoAl(110)", "about": "Ir in place of Al, from the face inwards. That bears on whether it gathers at the face of a growing film of CoAl, or is buried in it. The face was cut from the crystal with a = 2.84 Å, with Al and Co outermost. It's the face that NiAl and RhAl have lowest in rev-vdW-DF2, and its surface energy is 5% above that of CoAl's own lowest, (210), at the middle of the film's range of chemical potentials. In r²SCAN+rVV10 a thinner clean slab has a lower magnetic state, which isn't used.", "method": "Plane-wave PAW DFT in VASP 6.6.1, with its usual datasets at 450 eV. rev-vdW-DF2 made the structures, from the proposals of the learned potential PET-MAD. RPBE, BEEF-vdW and r²SCAN+rVV10 are single points on those, with all lengths scaled to each one's own lattice. The face is an ideal one, in a small cell with no other defect, and energies are electronic unless they say otherwise. The slab is Al36Co36, 10.1 Å thick with its lowest 24 atoms held, in a cell of 0.68 nm² by 23.5 Å. Its k-mesh is 3×3 for structures and 4×4 shifted for energies, which are extrapolated from a Gaussian smearing of 0.2 eV, and have a dipole correction. The slab's runs have no spin, and each state was tested for a magnet from one start in rev-vdW-DF2. Against rev-vdW-DF2's, lengths are +1.3% in RPBE, +0.7% in BEEF-vdW, -0.7% in r²SCAN+rVV10. The guest is counted from solid Ir, and the atom that it replaces from solid Al, which needn't be in equilibrium with this compound.", "search": "One Al atom was replaced in each of 3 of its planes. At each site, PET-MAD relaxed 32 starts up to 1.5 Å off the site, and DFT the lowest one or two that stayed within 2.4 Å of it and left the other atoms on theirs. Any structure in which whole planes of the film had slid was set aside, even if lower, since these values are for the unfaulted film. The guest may be lower between the atoms, on top of the face, or where a neighbour has filled the site, none of which is sought here, and nor is any barrier.", "known_errors": ["Our check against measurements, mostly quoted ones, had only lone atoms in pure metals, with no halogen and only two on a lattice site. It added the interstitials' zero-point energies. For the deepest H's energy against the enthalpy of solution in the bulk, in 14 cases (H), rev-vdW-DF2 was off by a mean 0.11 eV (24% of their mean size), and by 21% in the changes between them, which met our mark. The first figure is 42% in RPBE, 52% in BEEF-vdW and 23% in r²SCAN+rVV10. For the face's state against the deepest, beside the enthalpy of segregation, in 15 cases (C, S, Si and H), rev-vdW-DF2 was off by a mean 0.29 eV (23% of their mean size), and by 56% in the changes between them, which missed our mark. The first figure is 25% in RPBE, 25% in BEEF-vdW and 30% in r²SCAN+rVV10. Those on a lattice site were off by 0.70 eV (50%) and 0.75 eV (79%), against measurements that we had marked beforehand as weak.", "In random samples, the differences between a case's states and tops moved by a mean 0.01 eV (1% of their mean size) and at most 0.10 eV, in 174 cases, with two more k-points each way in rev-vdW-DF2. Lone atoms' formation energies then moved by a mean 0.01 eV (1% of their mean size) and at most 0.14 eV, in 171 cases. The Bader charges' grid wasn't tested.", "Our DFT code, a second code with its own datasets, differed on the energies between states and tops by a mean 0.02 eV (1% of their mean size) and at most 0.14 eV, in 122 cases, and in r²SCAN+rVV10 by a mean 0.02 eV (1% of their mean size) and at most 0.15 eV, in 122 cases. It didn't repeat the formation energies.", "On lattice sites, a larger slab moved those differences in rev-vdW-DF2 by a mean 0.11 eV (13% of their mean size) and at most 0.53 eV, in 18 cases, and the formation energies by a mean 0.09 eV (5% of their mean size) and at most 0.59 eV, in 20 cases.", "Between the atoms, a larger slab moved those differences in rev-vdW-DF2 by a mean 0.08 eV (4% of their mean size) and at most 0.37 eV, in 9 cases, and the formation energies by a mean 0.05 eV (4% of their mean size) and at most 0.20 eV, in 9 cases.", "With three times the starts, on the same potential, 1 of 119 states and 1 of 15 tops were new or over 0.05 eV lower."], "sites": [{"site_under_the_outermost_atoms_Å": 0.0, "the_guest_lies": "in the site", "formation_energy_eV": {"rev-vdW-DF2": 1.72, "RPBE": 1.5, "BEEF-vdW": 1.61, "r²SCAN+rVV10": 1.82, "range": "0.32 eV, 19% of their mean size", "signs": "agree"}, "energy_over_that_at_4.1_Å_eV": {"rev-vdW-DF2": -0.57, "RPBE": -0.66, "BEEF-vdW": -0.69, "r²SCAN+rVV10": -0.87, "range": "0.30 eV, 43% of their mean size", "signs": "agree"}, "in_rev-vdW-DF2": {"move_off_the_site_Å": 0.09, "height_over_the_clean_face's_outermost_atoms_Å": -0.09, "nearest_neighbours_Å": {"Co": [2.46, 2.46, 2.47, 2.47, 2.5, 2.5], "Al": [2.74, 2.75, 2.87, 2.87]}, "bader_charge_e": -0.99, "largest_move_of_a_film_atom_Å": 0.1, "it_and_its_neighbours_Å": "Ir 0.00 0.00 -0.09; Co -2.38 0.62 -0.20; Co 2.38 -0.62 -0.20; Co 1.46 1.99 -0.20; Co -1.46 -1.99 -0.20; Co -0.47 1.33 -2.16; Co 0.47 -1.33 -2.16; Al -0.91 2.58 0.03; Al 0.91 -2.59 0.03; Al 1.90 0.67 -2.14; Al -1.90 -0.68 -2.14"}}, {"site_under_the_outermost_atoms_Å": 2.1, "the_guest_lies": "in the site", "formation_energy_eV": {"rev-vdW-DF2": 1.94, "RPBE": 1.82, "BEEF-vdW": 1.97, "r²SCAN+rVV10": 2.29, "range": "0.47 eV, 23% of their mean size", "signs": "agree"}, "energy_over_that_at_4.1_Å_eV": {"rev-vdW-DF2": -0.35, "RPBE": -0.34, "BEEF-vdW": -0.33, "r²SCAN+rVV10": -0.4, "range": "0.07 eV, 20% of their mean size", "signs": "agree"}, "in_rev-vdW-DF2": {"move_off_the_site_Å": 0.09, "height_over_the_clean_face's_outermost_atoms_Å": -2.03, "nearest_neighbours_Å": {"Co": [2.43, 2.43, 2.49, 2.49, 2.49, 2.49, 2.56, 2.56], "Al": [2.82, 2.82, 2.84, 2.84, 2.86, 2.86]}, "bader_charge_e": -1.09, "largest_move_of_a_film_atom_Å": 0.12, "it_and_its_neighbours_Å": "Ir 0.00 0.00 -2.03; Co -0.51 1.43 -0.14; Co 0.51 -1.44 -0.14; Co 1.42 2.04 -2.12; Co -1.42 -2.04 -2.12; Co 2.39 -0.70 -2.12; Co -2.39 0.70 -2.12; Co -0.48 1.35 -4.15; Co 0.48 -1.35 -4.15; Al -1.86 -0.66 -0.02; Al 1.86 0.65 -0.02; Al -0.95 2.67 -2.12; Al 0.94 -2.67 -2.12; Al 1.87 0.66 -4.09; Al -1.87 -0.66 -4.09"}}, {"site_under_the_outermost_atoms_Å": 4.1, "the_guest_lies": "in the site", "formation_energy_eV": {"rev-vdW-DF2": 2.29, "RPBE": 2.17, "BEEF-vdW": 2.3, "r²SCAN+rVV10": 2.69, "range": "0.52 eV, 22% of their mean size", "signs": "agree"}, "in_rev-vdW-DF2": {"move_off_the_site_Å": 0.05, "height_over_the_clean_face's_outermost_atoms_Å": -4.07, "nearest_neighbours_Å": {"Co": [2.48, 2.48, 2.5, 2.5, 2.5, 2.5, 2.53, 2.53], "Al": [2.78, 2.78, 2.81, 2.81, 2.85, 2.85]}, "bader_charge_e": -1.21, "largest_move_of_a_film_atom_Å": 0.09, "it_and_its_neighbours_Å": "Ir 0.00 0.00 -4.07; Co -0.49 1.38 -2.07; Co 0.49 -1.38 -2.07; Co 1.44 2.04 -4.13; Co -2.40 0.68 -4.13; Co -1.44 -2.04 -4.13; Co 2.40 -0.68 -4.13; Co -0.48 1.36 -6.15; Co 0.48 -1.36 -6.15; Al 1.87 0.66 -2.13; Al -1.87 -0.66 -2.13; Al -0.94 2.65 -4.11; Al 0.94 -2.65 -4.11; Al 1.87 0.66 -6.12; Al -1.87 -0.66 -6.12"}}], "doubts": ["Some of these results are doubtful; see the notes after them."], "notes_on_the_results": {"doubts": ["The state at 2.1 Å is 0.04 eV lower with spin in rev-vdW-DF2, with a moment of 3.8 μB. Every method's energy includes that gain, and the structure wasn't relaxed with it."]}, "run_times": ["rev-vdW-DF2 single points on a crystal at several volumes in VASP, 3 runs (1 to 2 atoms): 338 to 364 s each on 16 vCPUs (AMD EPYC).", "RPBE single points on a crystal at several volumes in VASP, 3 runs (1 to 2 atoms): 19 to 35 s each on 16 vCPUs (AMD EPYC).", "BEEF-vdW single points on a crystal at several volumes in VASP, 3 runs (1 to 2 atoms): 226 to 388 s each on 16 vCPUs (AMD EPYC, Intel Xeon).", "r²SCAN+rVV10 single points on a crystal at several volumes in VASP, 3 runs (1 to 2 atoms): 80 to 100 s each on 16 vCPUs (AMD EPYC).", "a search with the learned potential PET-MAD, 4 runs (72 atoms): 55 to 74 s each on 16 vCPUs (AMD EPYC).", "rev-vdW-DF2 relaxation of a slab in VASP, with the learned potential PET-MAD choosing the steps, 5 runs (72 atoms): 583 to 1,034 s each on 16 vCPUs (AMD EPYC, Intel Xeon).", "rev-vdW-DF2 single point on a slab in VASP, with Bader's charges by critic2, 4 runs (72 atoms): 579 to 737 s each on 16 vCPUs (AMD EPYC, Intel Xeon).", "RPBE, BEEF-vdW and r²SCAN+rVV10 single points on a slab in VASP, 4 runs (72 atoms): 2,538 to 3,118 s each on 16 vCPUs (AMD EPYC, Intel Xeon).", "rev-vdW-DF2 test for spin in VASP, 4 runs (72 atoms): 4,205 to 12,481 s each on 16 vCPUs (AMD EPYC, Intel Xeon)."]}